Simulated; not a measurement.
{"title": "First ligand exchange, on hydroxylated wurtzite ZnO(10-10), with 3.0 terminal OH, 3.0 bridging OH and 3.0 H₂O per nm²: ZrCl₄ binds at O–H and loses Cl as HCl", "sort": "first ligand exchange", "process": "Steps of this sort occur in a precursor's half-cycle of atomic layer deposition. These molecules and this surface are one of many combinations that were calculated for comparison, and need not be a working process.", "equation": "O–H* + ZrCl₄ → O–ZrCl₃* + HCl", "notation": "A star marks what is bound to the surface.", "surface": "hydroxylated wurtzite ZnO(10-10), with 3.0 terminal OH, 3.0 bridging OH and 3.0 H₂O per nm²", "molecules": ["ZrCl₄, zirconium tetrachloride", "HCl, hydrogen chloride"], "series": [{"series": "on several surfaces: ZrCl₄ binds at X–H and loses Cl as HCl", "what_changes": "the surface", "here": "hydroxylated wurtzite ZnO(10-10), with 3.0 terminal OH, 3.0 bridging OH and 3.0 H₂O per nm²"}, {"series": "on hydroxylated wurtzite ZnO(10-10), with 3.0 terminal OH, 3.0 bridging OH and 3.0 H₂O per nm²: MCl₄ binds at O–H and loses Cl as HCl", "what_changes": "the central atom M", "here": "Zr"}, {"series": "on hydroxylated wurtzite ZnO(10-10), with 3.0 terminal OH, 3.0 bridging OH and 3.0 H₂O per nm²: ZrL₄ binds at O–H and loses L as HL", "what_changes": "the ligand L", "here": "Cl"}], "method": {"slab": "The slab was cut from the bulk crystal, with 4 bilayers, of which the lowest 2 are held. Water was partly split on it, at places that were sought with the learned potential PET-MAD and ranked in r²SCAN+rVV10. Its back has the same ending, which is held too. The cell has r²SCAN+rVV10's own lattice constants. For this record DFT relaxed all but the 88 held atoms of the slab's 176 (Zn₆₄H₃₂O₈₀), in a periodic cell of 12.90 by 10.39 Å at 90° (1.34 nm²) that is 30 Å high.", "dft": "Plane-wave PAW DFT in our DFT code, with a cutoff of 540 eV (around which the plane waves fade out), the Γ point alone, Gaussian smearing of 0.01 eV and a dipole correction. Each gas is one molecule in a box, at the same cutoff. Structures were converged on r²SCAN+rVV10's own forces, to 0.03 eV/Å unless a doubt says otherwise, by our optimiser, in which a learned potential only chooses the next point. Each energy is then a single point with a search for lower electronic states, magnetic ones included. The values in HSE06-D3(BJ), rev-vdW-DF2, RPBE and ωB97M-V are such single points on r²SCAN+rVV10's structures, and not those methods' own minima or saddles. RPBE has no dispersion term, so can put a state that dispersion binds, as it does a large adsorbed molecule, far too high.", "search": "Paths were searched with the potential PET-MAD (PET-MAD-S 1.6, learned from r²SCAN without spin), with D3(BJ) added. From 30 choices of reacting atoms it relaxed 224 poses with the bonds half made, tried to climb from 36 of them to saddles, and drove the bonds from 20 other starts, and found 8 paths, repeats included. The choices were of these sorts: at an OH bonded to one Zn, with that group's own hydrogen; at an OH₂ bonded to one Zn, with that group's own hydrogen; at an OH bonded to three Zn, with that group's own hydrogen; at an OH₂ bonded to one Zn, with the proton of a neighbour, an OH bonded to one Zn; at an OH bonded to three Zn, with the proton of a neighbour, an OH bonded to one Zn; at an OH bonded to one Zn, with the proton of a neighbour, an OH bonded to three Zn; at an OH bonded to one Zn, with the proton of a neighbour, an OH₂ bonded to one Zn; at an OH₂ bonded to one Zn, with that group's own hydrogen, from a start that also touches an O atom bonded to three Zn; and 4 more. A second learned potential made 192 further searches for saddles and relaxed 200 poses of the adsorbed gas. 3 of the lowest paths were then tried in DFT. The record gives one that runs downhill from the gas if there is one, and otherwise the lowest, preferring those without side reactions. Each saddle has a negative curvature in DFT, and was followed down on both sides. A lower path, or another reaction altogether, may exist. Any barrier between the gas and the path's start wasn't searched for in DFT.", "zero_point_terms": "They are harmonic, from the vibrations of 15 atoms at and around the reacting bonds, with all the others held. Each is for r²SCAN+rVV10's own states, and needn't suit a method whose value is between others.", "warnings": "The optimiser's points go through the program's interface for dynamics, which can warn of a trajectory's energy whenever the search jumps to an unrelated structure. A real change of electronic state at a given structure shows against its single point, and is then listed as a doubt."}, "known_errors": ["This sort of step missed our check against measurements. Against 4 measured apparent activation energies, of silanes with silica's OH and of water with Al–CH₃, with zero-point terms added, r²SCAN+rVV10 was off by 0.27 eV on average (31% of their mean size), and too low in 2. On the same structures the error was 0.26 eV (30%) in HSE06-D3(BJ), 0.28 eV (33%) in rev-vdW-DF2, 0.48 eV (56%) in RPBE. Of 5 differences over 0.3 eV between those cases, r²SCAN+rVV10 had the right sign in 3, and was off by 0.45 eV (55%) on average. One reference was measured in supercritical CO₂, and one is our slope through two measured rates. No barrier of a metal precursor, or on a nitride, was checked. As a rough test of energies, one molecule's ligand exchanges in r²SCAN+rVV10 released this share of a whole cycle's measured heat, which includes the film's condensation: 72% for Al₂O₃.", "In 97 random steps of this kind, searched with one potential, a second search with twice the tries found a path more than 0.1 eV lower, or one with no barrier, in 16, where barriers averaged 0.9 eV. Three slower ones hadn't ended, and neither search can find a mechanism that wasn't among its routes.", "On our structures, mostly of non-metals, VASP's single points repeated 133 of r²SCAN+rVV10's barriers to 0.008 eV on average (1% of their mean size), and 159 reaction energies to 0.012 eV (1%). A finer k-mesh moved such values by under 0.01 eV on average (under 1%), and by 0.17 eV at most.", "Energies are electronic ones, extrapolated to no smearing, with no zero-point, thermal or entropy terms and no spin–orbit coupling. They hold for this slab and coverage, and the slab's size wasn't varied for this case."], "doubts": ["Some of these results are doubtful; see the notes after them."], "reacting_bonds": {"site_and_mechanism": "at an OH₂ bonded to one Zn, with the proton of a neighbour, an OH bonded to one Zn", "bonds_to_form": ["H173–Cl178", "Zr177–O162"], "bonds_to_break": ["O164–H173"], "bonds_free_to_break_or_stay": ["Zr177–Cl178"]}, "outcome": "One saddle was found on the path.", "values": [{"quantity": "barrier", "definition": "The energy of the saddle less that of the path's start.", "eV": {"r²SCAN+rVV10": 1.24, "HSE06-D3(BJ)": 1.3, "rev-vdW-DF2": 1.13, "RPBE": 1.13, "ωB97M-V": 1.41}, "agreement": "The slab's 4 methods with dispersion span 0.28 eV, or 23% of r²SCAN+rVV10's value.", "zero_point_term_to_add_eV": {"r²SCAN+rVV10": -0.18}}, {"quantity": "saddle's energy from the gas", "definition": "The energy of the saddle less that of the reactants apart. It's negative where the saddle lies below the gas's level.", "eV": {"r²SCAN+rVV10": -1.03, "HSE06-D3(BJ)": -1.05, "rev-vdW-DF2": -0.67, "RPBE": 0.74, "ωB97M-V": -1.08}, "agreement": "The slab's 4 methods with dispersion agree on the sign, and span 0.41 eV, or 40% of r²SCAN+rVV10's value. RPBE, without dispersion, has the opposite sign to r²SCAN+rVV10.", "zero_point_term_to_add_eV": {"r²SCAN+rVV10": -0.18}}, {"quantity": "reverse barrier", "definition": "The energy of the saddle less that of the path's end.", "eV": {"r²SCAN+rVV10": 0.08, "HSE06-D3(BJ)": 0.08, "rev-vdW-DF2": 0.06, "RPBE": 0.06, "ωB97M-V": 0.11}, "agreement": "The slab's 4 methods with dispersion span 0.05 eV.", "zero_point_term_to_add_eV": {"r²SCAN+rVV10": -0.11}}, {"quantity": "adsorption energy", "definition": "The energy of the path's start less that of the reactants apart. It's negative where the gas binds. The value includes a change of the surface's own, in which H159–O162 parted. Only places near the reacting sites were searched.", "eV": {"r²SCAN+rVV10": -2.27, "HSE06-D3(BJ)": -2.35, "rev-vdW-DF2": -1.8, "RPBE": -0.38, "ωB97M-V": -2.49}, "agreement": "The slab's 4 methods with dispersion agree on the sign, and span 0.69 eV, or 30% of r²SCAN+rVV10's value. RPBE, without dispersion, has the same sign as r²SCAN+rVV10.", "zero_point_term_to_add_eV": {"r²SCAN+rVV10": 0.0}}, {"quantity": "reaction energy", "definition": "The energy of the products apart less that of the reactants apart. It's negative where the step releases energy. The surface after was relaxed from this path's end, and may not be in its lowest form.", "eV": {"r²SCAN+rVV10": -1.03, "HSE06-D3(BJ)": -1.12, "rev-vdW-DF2": -0.72, "RPBE": 0.27, "ωB97M-V": -1.17}, "agreement": "The slab's 4 methods with dispersion agree on the sign, and span 0.45 eV, or 44% of r²SCAN+rVV10's value. RPBE, without dispersion, has the opposite sign to r²SCAN+rVV10.", "zero_point_term_to_add_eV": {"r²SCAN+rVV10": -0.12}}, {"quantity": "reaction energy to the lowest product found", "definition": "The same equation's energy, to the lowest product of a separate search over sites and conformers, which a learned potential proposed and DFT relaxed. No path to that product was calculated. This case's series take this value. Its route or site, before it relaxed: at an OH₂ bonded to one Zn, with that group's own hydrogen, from a start that also touches an O atom bonded to three Zn. In it O147 is bonded to Zn128, Zn140, Zn134 and Zr177; O167 is bonded to H160, Zn144 and Zr177; Zr177 is bonded to O167, O147, O168, Cl178, Cl180 and Cl181. It's the lower of the two in r²SCAN+rVV10, but in RPBE the product of the plain reaction energy lies lower.", "eV": {"r²SCAN+rVV10": -1.15, "HSE06-D3(BJ)": -1.18, "rev-vdW-DF2": -0.7, "RPBE": 0.54, "ωB97M-V": -1.39}, "agreement": "The slab's 4 methods with dispersion agree on the sign, and span 0.69 eV, or 60% of r²SCAN+rVV10's value. RPBE, without dispersion, has the opposite sign to r²SCAN+rVV10."}, {"quantity": "reaction energy before anything leaves", "definition": "The energy of the path's end less that of the reactants apart.", "eV": {"r²SCAN+rVV10": -1.11, "HSE06-D3(BJ)": -1.12, "rev-vdW-DF2": -0.73, "RPBE": 0.68, "ωB97M-V": -1.2}, "agreement": "The slab's 4 methods with dispersion agree on the sign, and span 0.47 eV, or 42% of r²SCAN+rVV10's value. RPBE, without dispersion, has the opposite sign to r²SCAN+rVV10.", "zero_point_term_to_add_eV": {"r²SCAN+rVV10": -0.07}}, {"quantity": "desorption energy of what leaves", "definition": "The energy of the products apart less that of the path's end. It includes the surface's relaxation afterwards, and no barrier to it was searched for.", "eV": {"r²SCAN+rVV10": 0.08, "HSE06-D3(BJ)": 0.01, "rev-vdW-DF2": 0.01, "RPBE": -0.42, "ωB97M-V": 0.03}, "agreement": "The slab's 4 methods with dispersion agree on the sign, and span 0.07 eV. RPBE, without dispersion, has the opposite sign to r²SCAN+rVV10.", "zero_point_term_to_add_eV": {"r²SCAN+rVV10": -0.05}}], "rate_constants": {"about": "log₁₀ of rates in s⁻¹ over one saddle at one site, by harmonic transition-state theory. Each takes its method's energies, and r²SCAN+rVV10's quantum vibrations of the atoms that the zero-point terms cover, with those under 50 cm⁻¹ raised to that. The spread is that of the methods with dispersion. It isn't the whole error, since tunnelling, other paths, anharmonic motion and the other atoms' entropy are left out. None is given where a barrier is too low for the theory, or from a molecule that the method binds by under 3kT. They haven't been checked against measurements, and aren't rates of growth or etching.", "tables": [{"of": "From the path's start over the saddle. The molecule can desorb instead, so this doesn't rank gases by how readily they react.", "rates": [{"celsius": 100, "log10_per_second": {"r²SCAN+rVV10": -1.6, "HSE06-D3(BJ)": -2.4, "rev-vdW-DF2": -0.1, "RPBE": -0.1, "ωB97M-V": -3.9}, "spread_in_decades": 3.8}, {"celsius": 200, "log10_per_second": {"r²SCAN+rVV10": 1.4, "HSE06-D3(BJ)": 0.8, "rev-vdW-DF2": 2.6, "RPBE": 2.7, "ωB97M-V": -0.4}, "spread_in_decades": 3.0}, {"celsius": 300, "log10_per_second": {"r²SCAN+rVV10": 3.4, "HSE06-D3(BJ)": 2.9, "rev-vdW-DF2": 4.4, "RPBE": 4.4, "ωB97M-V": 2.0}, "spread_in_decades": 2.4}, {"celsius": 400, "log10_per_second": {"r²SCAN+rVV10": 4.8, "HSE06-D3(BJ)": 4.4, "rev-vdW-DF2": 5.7, "RPBE": 5.7, "ωB97M-V": 3.6}, "spread_in_decades": 2.1}]}]}, "states": {"about": "All of these are r²SCAN+rVV10's, unless a key names another method. An atom's number is its place in the cell, and a bonded neighbour is any atom within about 1.3 times the sum of the covalent radii, which at a saddle can be a mere contact. Energies count from the surface before the step, with any arriving gas far away. An imaginary wavenumber is from DFT's curvature along a direction that the optimiser's model gave, so its size is a lower limit. Stiff vibrations are the harmonic ones above 1300 cm⁻¹, of the atoms around the reacting bonds alone. A slab's gap and edges are those of the whole thin slab at its k-points, surface states and underside included, so they aren't the material's own. Where a molecule has no bound empty level, its LUMO is a state of its box. The dipole is the whole cell's, and is positive where its positive end is on top.", "in_order": [{"state": "the surface before the step", "is": "a minimum", "lengths_Å": {"O164–H173": 0.96}, "stiff_vibrations_per_cm": [1699, 3002, 3064, 3197, 3837], "bonded_neighbours_Å": {"O162": "H169 1.00, H159 1.00, Zn141 2.02", "O164": "H173 0.96, Zn149 1.93", "H173": "O164 0.96"}, "bader_charges_e": {"O162": -1.26, "O164": -1.25, "H173": 0.56}, "gap_eV": {"r²SCAN+rVV10": 1.8, "HSE06-D3(BJ)": 3.14}, "band_edges_from_the_vacuum_eV": {"r²SCAN+rVV10": {"highest_filled": -5.87, "lowest_empty": -4.07}, "HSE06-D3(BJ)": {"highest_filled": -6.81, "lowest_empty": -3.67}}, "dipole_e_Å": -0.04}, {"state": "the arriving gas", "is": "a molecule of ZrCl₄", "lengths_Å": {"Zr177–Cl178": 2.32}, "bonded_neighbours_Å": {"Zr177": "Cl179 2.32, Cl178 2.32, Cl181 2.32, Cl180 2.32", "Cl178": "Zr177 2.32"}, "bader_charges_e": {"Zr177": 2.35, "Cl178": -0.59}, "homo_lumo_gap_eV": {"r²SCAN+rVV10": 5.3, "HSE06-D3(BJ)": 6.2}}, {"state": "the path's start", "is": "a minimum", "energy_eV": -2.27, "lengths_Å": {"H173–Cl178": 3.44, "Zr177–O162": 2.17, "O164–H173": 0.96, "Zr177–Cl178": 2.38}, "stiff_vibrations_per_cm": [3066, 3269, 3314, 3835], "bonded_neighbours_Å": {"O162": "H169 0.99, Zn141 1.96, Zr177 2.17", "O164": "H173 0.96, Zn149 1.92", "H173": "O164 0.96", "Zr177": "O162 2.17, O168 2.24, Cl178 2.38, Cl180 2.40, Cl179 2.46, Cl181 2.52", "Cl178": "Zr177 2.38"}, "bader_charges_e": {"O162": -1.31, "O164": -1.25, "H173": 0.57, "Zr177": 2.54, "Cl178": -0.65, "sum over the atoms from the gas": -0.16}, "gap_eV": {"r²SCAN+rVV10": 1.82, "HSE06-D3(BJ)": 3.12}, "dipole_e_Å": -1.16, "other_bonds_since_the_reactants": "O146–H159 and O168–Zr177 formed, and H159–O162 parted"}, {"state": "the saddle", "is": "a saddle", "energy_eV": -1.03, "lengths_Å": {"H173–Cl178": 1.31, "Zr177–O162": 1.94, "O164–H173": 1.93, "Zr177–Cl178": 3.04}, "angles_deg": {"O164–H173–Cl178": 158, "Zr177–Cl178–H173": 102, "Cl178–Zr177–O162": 73}, "imaginary_wavenumber_per_cm": 675, "stiff_vibrations_per_cm": [1421, 1593, 2587, 3158, 3230], "bonded_neighbours_Å": {"O162": "Zn141 1.94, Zr177 1.94", "O164": "H169 0.99, H154 1.22, Zn149 2.00", "H173": "Cl178 1.31", "Zr177": "O162 1.94, O168 2.12, Cl180 2.41, Cl179 2.45, Cl181 2.55, Cl178 3.04", "Cl178": "H173 1.31, Zr177 3.04"}, "bader_charges_e": {"O162": -1.26, "O164": -1.25, "H173": 0.36, "Zr177": 2.52, "Cl178": -0.36}, "gap_eV": {"r²SCAN+rVV10": 1.82, "HSE06-D3(BJ)": 3.1}, "dipole_e_Å": -1.0, "other_bonds_since_the_reactants": "O146–H159, H154–O164, O164–H169 and O168–Zr177 formed, and O137–H154, H159–O162 and O162–H169 parted"}, {"state": "the path's end", "is": "a minimum", "energy_eV": -1.11, "lengths_Å": {"H173–Cl178": 1.3, "Zr177–O162": 1.95, "O164–H173": 2.08, "Zr177–Cl178": 2.94}, "stiff_vibrations_per_cm": [1678, 2689, 2706, 2829, 3329], "bonded_neighbours_Å": {"O162": "Zn141 1.95, Zr177 1.95", "O164": "H169 1.02, H154 1.02, Zn149 2.06", "H173": "Cl178 1.30", "Zr177": "O162 1.95, O168 2.10, Cl180 2.42, Cl179 2.45, Cl181 2.55, Cl178 2.94", "Cl178": "H173 1.30, Zr177 2.94"}, "bader_charges_e": {"O162": -1.27, "O164": -1.27, "H173": 0.34, "Zr177": 2.53, "Cl178": -0.33}, "gap_eV": {"r²SCAN+rVV10": 1.81, "HSE06-D3(BJ)": 3.14}, "dipole_e_Å": -0.88, "other_bonds_since_the_reactants": "O146–H159, H154–O164, O164–H169 and O168–Zr177 formed, and O137–H154, H159–O162 and O162–H169 parted"}, {"state": "the surface after the step", "is": "a minimum", "lengths_Å": {"Zr177–O162": 1.89}, "stiff_vibrations_per_cm": [1680, 2650, 3415, 3478], "bonded_neighbours_Å": {"O162": "Zr177 1.89, Zn141 1.95", "O164": "H169 0.98, H154 1.02, Zn149 2.02", "Zr177": "O162 1.89, O168 2.14, Cl180 2.37, Cl179 2.45, Cl181 2.53"}, "bader_charges_e": {"O162": -1.24, "O164": -1.25, "Zr177": 2.49}, "gap_eV": {"r²SCAN+rVV10": 1.81, "HSE06-D3(BJ)": 3.15}, "band_edges_from_the_vacuum_eV": {"r²SCAN+rVV10": {"highest_filled": -6.97, "lowest_empty": -5.17}, "HSE06-D3(BJ)": {"highest_filled": -7.93, "lowest_empty": -4.78}}, "dipole_e_Å": -0.87, "other_bonds_since_the_reactants": "O146–H159, H154–O164, O164–H169 and O168–Zr177 formed, and O137–H154, H159–O162 and O162–H169 parted"}, {"state": "the leaving gas", "is": "a molecule of HCl", "lengths_Å": {"H173–Cl178": 1.28}, "stiff_vibrations_per_cm": [2970], "bonded_neighbours_Å": {"H173": "Cl178 1.28", "Cl178": "H173 1.28"}, "bader_charges_e": {"H173": 0.29, "Cl178": -0.29}, "homo_lumo_gap_eV": {"r²SCAN+rVV10": 7.77, "HSE06-D3(BJ)": 8.29}}]}, "structures": {"about": "Positions in Å of the reacting groups and the atoms that hold them, with the vacuum along +z. The slab is periodic in its plane, so two bonded atoms may be printed a cell apart. The minima and saddles are r²SCAN+rVV10's.", "the path's start": "Zn141 4.85 7.83 17.74; Zn149 1.66 7.72 17.82; H154 1.70 5.08 18.55; O162 4.83 6.56 19.23; O164 2.05 6.57 19.31; O168 7.92 6.55 19.30; H169 3.87 6.53 19.49; H173 1.80 6.81 20.20; Zr177 6.29 6.52 20.84; Cl178 4.45 6.47 22.36; Cl179 6.39 8.95 20.48; Cl180 8.12 6.40 22.39; Cl181 6.33 4.05 20.33", "the saddle": "Zn141 4.83 7.81 17.75; Zn149 1.66 7.71 17.75; H154 1.79 5.41 18.63; O162 4.79 6.56 19.23; O164 2.03 6.44 19.25; O168 7.97 6.78 19.45; H169 3.02 6.46 19.27; H173 2.67 6.46 21.07; Zr177 6.18 6.64 20.58; Cl178 3.53 6.45 22.05; Cl179 6.21 9.09 20.55; Cl180 6.72 6.44 22.91; Cl181 6.51 4.12 20.28", "the path's end": "Zn141 4.84 7.82 17.74; Zn149 1.67 7.74 17.70; H154 1.89 5.68 18.91; O162 4.77 6.63 19.28; O164 2.13 6.58 19.33; O168 7.97 6.80 19.42; H169 3.14 6.59 19.33; H173 2.86 6.52 21.28; Zr177 6.22 6.69 20.58; Cl178 3.78 6.48 22.20; Cl179 6.24 9.14 20.57; Cl180 6.97 6.50 22.87; Cl181 6.48 4.17 20.30"}, "notes_on_the_results": {"doubts": ["By the path's start, H159–O162 parted too. The equation doesn't show that, and the energies include it.", "By the path's end, O137–H154 and O162–H169 parted too. The equation doesn't show that, and the energies include it.", "At the saddle none of the step's own bonds is clearly forming or breaking: each is either well beyond a bond's length or little changed by the unstable mode, in which H154 moves most. So it's either a very loose saddle or that of another motion on the way, such as a group's turning. Values that rest on it are this path's, and a better path may lie lower."]}, "run_times": ["search for the step's paths with the learned potential PET-MAD and D3(BJ) (181 atoms): 6,857 s on 16 vCPUs (AMD EPYC).", "first guesses at the step's saddles with the learned potential PET-MAD and D3(BJ) (181 atoms): 687 s on 16 vCPUs (AMD EPYC).", "searches for saddles and their ends with a learned potential, and not DFT, 3 runs (181 atoms): 42 to 316 s each on one shared H100.", "turning groups about their bonds, with no energies: 3 s on 4 vCPUs (AMD EPYC).", "relaxations with a learned potential, and not DFT, 2 runs (179 to 181 atoms): 68 to 77 s each on one shared H100.", "checks of the proposed structures with the learned potential PET-MAD and D3(BJ), 2 runs (181 atoms): 38 to 737 s each on 8 vCPUs (AMD EPYC).", "r²SCAN+rVV10 relaxation in our DFT code, with the learned potential PET-MAD choosing the steps, 10 runs (176 to 181 atoms): 45 to 171 s each on 16 vCPUs (AMD EPYC, Intel Xeon).", "r²SCAN+rVV10 single point in our DFT code, with a search for lower electronic states, 13 runs (176 to 181 atoms): 79 to 229 s each on 16 vCPUs (AMD EPYC, Intel Xeon).", "r²SCAN+rVV10 relaxation of a molecule in our DFT code, with the learned potential PET-MAD choosing the steps, 2 runs (2 to 5 atoms): 16 to 112 s each on 8 vCPUs (AMD EPYC, Intel Xeon).", "r²SCAN+rVV10 single point of a molecule in our DFT code, with a search for lower electronic states, 2 runs (2 to 5 atoms): 22 to 25 s each on 8 vCPUs (AMD EPYC, AMD EPYC 9755).", "r²SCAN+rVV10 search for saddles and their ends in our DFT code, with the learned potential PET-MAD choosing the steps (181 atoms): 1,733 s on 16 vCPUs (AMD EPYC).", "search for the lowest product with the learned potential PET-MAD and D3(BJ) (181 atoms): 639 s on 16 vCPUs (Intel Xeon).", "relaxations with the learned potential PET-MAD and D3(BJ) (179 atoms): 161 s on 16 vCPUs (AMD EPYC).", "rev-vdW-DF2 single point in our DFT code, with a search for lower electronic states, 2 runs (176 to 179 atoms): 68 to 78 s each on 16 vCPUs (AMD EPYC).", "RPBE single point in our DFT code, with a search for lower electronic states, 2 runs (176 to 179 atoms): 50 to 93 s each on 16 vCPUs (Intel Xeon).", "HSE06-D3(BJ) single point in our DFT code, with a search for lower electronic states, 2 runs (176 to 179 atoms): 21 to 22 s each on one H100.", "ωB97M-V single point in our DFT code, with a search for lower electronic states, 2 runs (176 to 179 atoms): 41 to 55 s each on one H100.", "rev-vdW-DF2 single point of a molecule in our DFT code, with a search for lower electronic states, 2 runs (2 to 5 atoms): 18 to 37 s each on 8 vCPUs (AMD EPYC, Intel Xeon).", "RPBE single point of a molecule in our DFT code, with a search for lower electronic states, 2 runs (2 to 5 atoms): 8 to 26 s each on 8 vCPUs (AMD EPYC, Intel Xeon).", "HSE06-D3(BJ) single point of a molecule in our DFT code, with a search for lower electronic states, 2 runs (2 to 5 atoms): 14 to 18 s each on 8 vCPUs (AMD EPYC).", "ωB97M-V single point of a molecule in our DFT code, with a search for lower electronic states, 2 runs (2 to 5 atoms): 42 to 43 s each on 8 vCPUs (AMD EPYC).", "rev-vdW-DF2 single points on 4 structures in our DFT code, with a search for lower electronic states (181 atoms): 353 s on 16 vCPUs (Intel Xeon).", "RPBE single points on 4 structures in our DFT code, with a search for lower electronic states (181 atoms): 436 s on 16 vCPUs (Intel Xeon).", "HSE06-D3(BJ) single points on 4 structures in our DFT code, with a search for lower electronic states (181 atoms): 118 s on one H100.", "ωB97M-V single points on 4 structures in our DFT code, with a search for lower electronic states (181 atoms): 155 s on one H100.", "r²SCAN+rVV10 force constants by finite differences in our DFT code, 5 runs (176 to 181 atoms): 707 to 1,660 s each on 16 vCPUs (AMD EPYC, AMD EPYC 9755, Intel Xeon).", "r²SCAN+rVV10 force constants by finite differences in our DFT code, 2 runs (2 to 5 atoms): 35 to 84 s each on 8 vCPUs (AMD EPYC, AMD EPYC 9755)."]}